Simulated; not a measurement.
{"formula": "K2PbNb2O7", "space_group": "I4/mmm", "property": "relaxed structure and formation energy", "method": {"name": "r²SCAN", "program": "dft", "known_error": "On oxides and halides in our tests, it missed measured formation enthalpies by 0.07 eV per atom and volumes by 1% on average. Its competing phases and elements may have used any of our builds. Put on one zero, their energies agreed within 0.13 meV per atom in nine of ten, but about one magnetic run in fifty ended in another state."}, "notes": ["A learned potential took the relaxation's first steps, and DFT finished it. No distortion of lower symmetry was looked for, except any that an order of spins or orbitals brings, so the crystal may be unstable against one.", "The values with spin–orbit coupling rest on a further run, with no atom moved. All the others leave it out. In our tests on four compounds of Pb, formation energies lay 0.12 eV per atom below measured enthalpies on average without the coupling, and 0.03 below with it.", "The hull is built from a list of measured and predicted phases of these elements, in the same method. Most of those were relaxed by a learned potential and then loosely by DFT, which in a few left the potential's cell as it was.", "In our tests the cohesive energies of 22 transition metals missed by 0.4 eV per atom on average, and a compound carries its elements' errors in proportion.", "Without spin–orbit coupling, which lowers free atoms of Tl, Pb, Bi and Po, the cohesive energy is too high.", "A label such as O1 counts that element's sites, in the structure's order.", "The formation energy is relative to bcc K, fcc Pb, bcc Nb and O₂ molecules.", "Our list of phases has no other structure of this formula, so none was compared.", "The gap in r²SCAN is typically 20 to 30% too narrow, by our tests."], "values": {"formation_energy_eV_per_atom": -2.493, "energy_above_hull_meV_per_atom": 30, "cohesive_energy_eV_per_atom": 5.6, "band_gap_eV": 1.84, "gap_is_direct": false, "least_direct_gap_eV": 2.58, "density_g_per_cm3": 5.56, "volume_Å3_per_atom": 14.51, "magnetic_order": "none", "formation_energy_with_spin_orbit_eV_per_atom": -2.464, "band_gap_with_spin_orbit_eV": 1.84, "least_direct_gap_with_spin_orbit_eV": 2.58, "dimensions_of_bonding": 3, "is_polar": false, "nearest_neighbours_Å": {"Nb–O": 1.84, "K–O": 2.73, "Pb–O": 2.81}, "neighbours": {"K": "9 O (1 at 2.73, 4 at 2.84 and 4 at 2.98 Å)", "Pb": "12 O (8 at 2.81 and 4 at 2.83 Å) [PbO₁₂ cuboctahedron]", "Nb": "6 O (1 at 1.84, 4 at 2.01 and 1 at 2.13 Å) [NbO₆ octahedron, uneven bonds, angles 85 to 95°]", "O1": "2 Nb at 2.13 Å (180° apart) and 4 Pb at 2.83 Å", "O2": "1 Nb at 1.84 Å and 5 K (1 at 2.73 and 4 at 2.84 Å)", "O3": "2 Nb at 2.01 Å (171° apart), 2 Pb at 2.81 Å and 2 K at 2.98 Å"}, "shortest_distances_of_other_pairs_Å": {"K–Nb": 3.49, "Pb–Nb": 3.54, "K–K": 3.8}, "lowest_mixture_of_other_formulas": [{"formula": "KNbO3", "space_group": "R3m", "share_of_atoms": 0.833, "formation_energy_eV_per_atom": -2.777, "structure_is_from": "the Materials Project"}, {"formula": "PbO", "space_group": "P4/nmm", "share_of_atoms": 0.167, "formation_energy_eV_per_atom": -1.248, "structure_is_from": "the Materials Project"}], "energy_above_that_mixture_meV_per_atom": 30}, "structure": {"cell": {"a": 4, "c": 21.764}, "sites": [["K", "4e", 0, 0, 0.1918], ["Pb", "2a", 0, 0, 0], ["Nb", "4e", 0, 0, 0.4019], ["O", "2b", 0, 0, 0.5], ["O", "4e", 0, 0, 0.3174], ["O", "8g", 0, 0.5, 0.0905]], "relaxed_in": "r²SCAN", "before_relaxation": {"source": "a calculated one from the Alexandria database", "space_group": "I4/mmm", "cell": {"a": 4.056, "c": 22.1}, "sites": [["K", "4e", 0, 0, 0.1919], ["Pb", "2a", 0, 0, 0], ["Nb", "4e", 0, 0, 0.4022], ["O", "2b", 0, 0, 0.5], ["O", "4e", 0, 0, 0.3174], ["O", "8g", 0, 0.5, 0.0903]]}}, "notes_on_the_results": {"notes": ["Through its 12 O, Pb shares faces with 4 Pb and 8 Nb, and corners with 4 Pb. Through its 6 O, Nb shares faces with 4 Pb, and corners with 5 Nb (Nb–O–Nb 171 to 180°). That count leaves out K.", "No moments survive from a start with parallel spins.", "The band gap is indirect, from the zone-boundary point k = (0.5, 0, 0.5) to Γ. The least direct gap lies at Γ. Here k is in the reciprocal axes of the conventional cell."]}, "run_times": {"relaxation_and_ground_state": ["The learned potential PET-MAD, first guess at the structure, which DFT may not use (12 atoms): 14 s on 4 vCPUs (AMD EPYC).", "r²SCAN single point, 3 runs (12 atoms): from 8 s (49 k-points) to 11 s (243 k-points) on 4 vCPUs (Intel Xeon), summing to 29 s.", "r²SCAN relaxation (12 atoms, 64 k-points, 6 steps): 25 s on 4 vCPUs (Intel Xeon).", "r²SCAN single point with band energies, 2 runs (12 atoms, 64 k-points): 9 s (bands at 22 k-points) and 13 s (bands at 52 k-points) on 4 vCPUs (Intel Xeon).", "r²SCAN+SOC single point with band energies (12 atoms, 49 k-points, bands at 9 k-points): 20 s on 4 vCPUs (Intel Xeon).", "Together these used 7.3 vCPU-minutes."]}}